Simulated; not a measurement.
{"formula": "Ba3CaPt2", "space_group": "C2/m", "property": "one free layer's structure and bands, and the energy to peel it off the crystal", "method": {"name": "r²SCAN+rVV10", "program": "dft", "known_error": "Layers with moments or a Hubbard U are all but untested against measurement, and in our tests of r²SCAN+rVV10 on others its exfoliation energies lay within the wide scatter of measurements for three crystals and 35% under the one measurement for a fourth, and of gapless layers only graphene has been compared, whose work function it put 0.3 eV too low."}, "notes": ["The layer's values leave out spin–orbit coupling.", "r²SCAN can give a metal moments that the real one lacks, so the layer's may be false, and so may the bands that it has with them.", "The layer was relaxed with about 14 Å of vacuum between its images, keeping its symmetry, and wasn't tested for distortions or unstable vibrations. Its cell is converged to about 0.3% by its stress, with any steps made between relaxations in fixed cells.", "The space group and the ground state are the bulk crystal's, as are the sizes of the errors in the later notes, though their warnings about the method hold for the layer too."], "caution": "Some of these results are doubtful; see the notes after them.", "structure": {"free_layer": {"layer_group_in_its_standard_setting": "p2_1/m11", "cell": {"a": 4.472, "b": 15.349, "gamma": 90.0}, "columns": ["element", "x", "y", "height_Å"], "atoms": [["Ba", 0.75, 0.2073, -1.92], ["Ba", 0.25, 0.4741, -1.742], ["Ba", 0.25, 0.9438, -1.593], ["Ba", 0.75, 0.0562, 1.593], ["Ba", 0.75, 0.5259, 1.742], ["Ba", 0.25, 0.7927, 1.92], ["Ca", 0.75, 0.707, -1.072], ["Ca", 0.25, 0.293, 1.072], ["Pt", 0.75, 0.374, -0.223], ["Pt", 0.25, 0.1269, -0.203], ["Pt", 0.75, 0.8731, 0.203], ["Pt", 0.25, 0.626, 0.223]], "relaxed_in": "r²SCAN+rVV10"}, "bulk_crystal": {"cell": {"a": 19.038, "b": 4.483, "c": 14.512, "beta": 127.58}, "sites": [["Ba", "4i", 0.0622, 0, 0.199], ["Ba", "4i", 0.1791, 0, 0.553], ["Ba", "4i", 0.311, 0, 0.9475], ["Ca", "4i", 0.4421, 0, 0.2962], ["Pt", "4i", 0.1214, 0, 0.8628], ["Pt", "4i", 0.3755, 0, 0.6233]], "relaxed_in": "r²SCAN+rVV10", "starting_structure": "a calculated one from the Alexandria database"}}, "values": {"exfoliation_energy_meV_per_Å2": 33.6, "exfoliation_energy_meV_per_atom": 193, "layer_band_gap_eV": 0.0, "layer_states_at_fermi_level_per_eV_per_atom": 0.86, "layer_work_function_eV": 2.61, "layer_magnetic_order": "ferromagnetic", "layer_net_moment_μB_per_formula_unit": 0.65, "layer_thickness_between_outermost_nuclei_Å": 3.84, "layer_strain_when_freed_percent": {"least": -0.2, "greatest": -0.1}, "layer_spacing_in_the_crystal_Å": 7.13, "shortest_contact_between_layers_Å": 4.62}, "ground_state": {"method": "r²SCAN+rVV10", "program": "dft", "energy_above_hull_meV_per_atom": 49, "magnetic_order": "none"}, "notes_on_the_results": {"notes": ["Those differ slightly, which adds to the error of any difference between the runs, and can by itself fail a check.", "Unlike the crystal, the free layer has moments, from a start with parallel spins, which alone was tried.", "The shortest contact between the crystal's layers is Ba–Ca, which may be partly a chemical bond, unlike those in the van der Waals crystals of our tests."]}, "run_times": {"this_property": ["r²SCAN+rVV10 single point, 10 runs (12 atoms, 520 k-points): 34 to 80 s each on 16 vCPUs, summing to 8.5 min.", "r²SCAN+rVV10 single point, 4 runs (12 atoms, 52 k-points, cell with vacuum): from 32 s to 2.8 min (spin-polarised) on 16 vCPUs, summing to 6.5 min.", "r²SCAN+rVV10 relaxation in a fixed cell, 4 runs (12 atoms, 52 k-points, spin-polarised, cell with vacuum): from 3.7 min (4 steps) to 7.6 min (7 steps) on 16 vCPUs, summing to 22 min.", "r²SCAN+rVV10 single point with band energies (12 atoms, 52 k-points, bands at 91 k-points, spin-polarised, cell with vacuum): 2.6 min on 16 vCPUs (AMD EPYC).", "Together these used 11 vCPU-hours."]}}